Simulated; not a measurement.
{"formula": "AuInSe2", "space_group": "P-1", "property": "effective masses", "method": {"name": "r²SCAN+rVV10 without spin–orbit coupling or phonons, as the bare bands' conductivity masses, averaged over each edge's carriers at 300 K", "program": "The DFT code and BoltzTraP2 26.3.1", "known_error": "In our tests against HSE06 with spin–orbit coupling, r²SCAN's mean masses were 8% off for the electrons of 12 semiconductors and 13% off for the holes of nine, which were mostly too light."}, "notes": ["A carrier's mass is the harmonic mean over directions.", "The distance to the next band is the least at one k-point, among the states within 0.1 eV of the edge.", "Spin–orbit coupling on its heavy atoms can change the masses markedly.", "Coordinates of k are in the reciprocal axes of the conventional cell.", "The remaining notes are on the crystal's structure and ground state.", "The gap in r²SCAN+rVV10 is typically 20 to 30% too narrow, by our tests."], "caution": "The crystal's structure or ground state is in some doubt; see the notes after the results.", "values": {"electron_mass_mₑ": 0.27, "electron_masses_by_direction_mₑ": {"at 11° from the normal to the ab plane": 0.2, "at 19° from a": 0.25, "at 16° from b": 0.47}, "electron_mass_within_layers_mₑ": 0.32, "electron_density_of_states_mass_mₑ": 0.44, "effective_density_of_conduction_states_at_300_K_per_cm3": 7.3e+18, "conduction_bottom_at": "near k = (−0.06, 0.16, 0.08)", "distance_to_the_next_conduction_band_eV": 0.49, "hole_mass_mₑ": 0.99, "hole_masses_by_direction_mₑ": {"at 22° from the normal to the ac plane": 0.56, "at 14° from a": 1.1, "at 20° from [111]": 3.0}, "hole_mass_within_layers_mₑ": 0.81, "hole_density_of_states_mass_mₑ": 1.6, "effective_density_of_valence_states_at_300_K_per_cm3": 5.1e+19, "valence_top_at": "near k = (0.02, 0.13, 0.3)", "distance_to_the_next_valence_band_eV": 0.16}, "structure": {"cell": {"a": 4.216, "b": 6.688, "c": 7.725, "alpha": 87.94, "beta": 100.09, "gamma": 87.39}, "sites": [["Au", "2i", 0.2294, 0.0428, 0.2433], ["In", "2i", 0.5328, 0.6586, 0.1938], ["Se", "2i", -0.0836, 0.2671, 0.6146], ["Se", "2i", 0.3823, 0.7355, 0.8528]], "relaxed_in": "r²SCAN+rVV10", "starting_structure": "a calculated one from the Alexandria database"}, "ground_state": {"method": "r²SCAN+rVV10", "program": "dft", "energy_above_hull_meV_per_atom": 62, "magnetic_order": "none"}, "notes_on_the_results": {"notes": ["The remaining notes are on the crystal's structure and ground state.", "The crystal's relaxation moved far from the starting structure.", "Another structure of this formula, one from OQMD in space group I-42m, lies 46 meV per atom below the crystal."]}, "run_times": {"this_property": ["r²SCAN+rVV10 single point with band energies, 5 runs (8 atoms, 54 k-points): from 12 s (bands at 265 k-points) to 18 s (bands at 320 k-points) on 16 vCPUs (Intel Xeon), summing to 75 s.", "r²SCAN+rVV10 single point with band energies (8 atoms, 54 k-points, bands at 2 k-points): 9 s on 4 vCPUs (Intel Xeon).", "BoltzTraP2, band interpolation and Boltzmann transport (8 atoms, 4 bands, 610 irreducible k-points): 6 s on 4 vCPUs (AMD EPYC).", "Together these used 21 vCPU-minutes."]}}